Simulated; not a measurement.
{"formula": "Ba2InTaO6", "space_group": "Fm-3m", "property": "Seebeck coefficient against doping and temperature", "of": {"carriers": "electrons"}, "method": {"name": "Boltzmann equation at a constant relaxation time, on r²SCAN's bands with spin–orbit coupling", "program": "The DFT code and BoltzTraP2 26.3.1"}, "notes": ["BoltzTraP2 interpolated the bands from 77 k-points that symmetry leaves distinct, and misses further points near the edges by about 1 meV.", "Each mass is that of one parabolic band with as many electrons and the same conductivity or Seebeck coefficient.", "While one sign of carrier conducts, the coefficient depends on how the relaxation time changes with energy, and not on its length. The second set of values has scattering in proportion to the density of states, which in doped crystals missed measurements by more, nearly always falling short, and sometimes had the wrong sign.", "Doping only moves the Fermi level in the static crystal's bands, which is crude at 10²¹ per cm³. Phonon drag and polarons are left out, and whether the crystal can be so doped or so heated isn't calculated.", "The remaining notes are on the crystal's structure and ground state.", "In a wide-gap oxide of Ti, V, Nb, Ta, Mo or W, the gap in r²SCAN is typically 0 to 15% below the measured edge of absorption, by our tests."], "caution": "Some of these results are doubtful; see the notes after them.", "structure": {"cell": {"a": 8.305}, "sites": [["Ba", "8c", 0.25, 0.25, 0.25], ["In", "4a", 0, 0, 0], ["Ta", "4b", 0.5, 0.5, 0.5], ["O", "24e", 0.2604, 0, 0]], "relaxed_in": "r²SCAN", "starting_structure": "a calculated one from the Materials Project"}, "values": {"net_doping_per_cm3": [1e+18, 1e+19, 1e+20, 1e+21], "seebeck_coefficient_microvolt_per_K": {"300 K": [-781, -582, -385, -192], "600 K": [-843, -644, -446, -248], "900 K": [-874, -675, -477, -278]}, "seebeck_coefficient_with_scattering_by_density_of_states_microvolt_per_K": {"300 K": [-706, -508, -314, -147], "600 K": [-820, -621, -424, -234], "900 K": [-879, -680, -482, -288]}, "conductivity_over_relaxation_time_1e18_per_ohm_m_s": {"300 K": [0.0077, 0.077, 0.76, 7.3], "600 K": [0.0059, 0.059, 0.59, 5.7], "900 K": [0.0049, 0.049, 0.49, 4.7]}, "fermi_level_above_the_conduction_band_bottom_eV": {"300 K": [-0.17, -0.11, -0.04, 0.02], "600 K": [-0.39, -0.27, -0.16, -0.03], "900 K": [-0.64, -0.46, -0.28, -0.1]}, "conductivity_mass_in_electron_masses": {"300 K": [3.7, 3.7, 3.7, 3.9], "600 K": [4.8, 4.8, 4.8, 5.0], "900 K": [5.8, 5.8, 5.8, 6.0]}, "seebeck_mass_in_electron_masses": {"300 K": [9.2, 9.3, 9.2, 9.0], "600 K": [7.5, 7.5, 7.4, 7.2], "900 K": [6.3, 6.3, 6.3, 6.1]}, "highest_power_factor_over_relaxation_time_1e10_W_per_m_K2_s": {"300 K": 27, "600 K": 35, "900 K": 37}, "doping_at_that_power_factor_per_cm3": {"300 K": 1e+21, "600 K": 1e+21, "900 K": 1e+21}, "seebeck_coefficient_at_that_power_factor_microvolt_per_K": {"300 K": -192, "600 K": -248, "900 K": -278}, "gap_of_these_bands_eV": 4.75}, "ground_state": {"method": "r²SCAN", "program": "dft", "energy_above_hull_meV_per_atom": 0, "magnetic_order": "none"}, "notes_on_the_results": {"notes": ["The bands have a gap of 4.75 eV, against a gap of 4.80 eV without spin–orbit coupling.", "Within 0.3 eV of their bottom, the conduction bands have minima at Γ (one valley, shared by 2 bands) and at X (3 valleys, 0.18 eV higher). Valleys with a barrier of under 15 meV between them count as one.", "The highest power factor is sought among the dopings of 10¹⁷ to 10²¹ per cm³ that give the coefficient the carriers' own sign, and leave the Fermi level within 0.5 eV of the gap. At 300, 600 and 900 K it is still rising at one of those limits."], "on_the_method": {"known_error": "In our only tests with gaps over 1 eV in r²SCAN, on three oxides and TiCoSb, whose gaps reach 2.2 eV, it fell short of all 14 measured coefficients, typically by a third."}}, "run_times": {"this_property": ["r²SCAN+SOC single point with band energies (10 atoms, 4×4×4 k-mesh, bands at 20 k-points): 18 s on 4 vCPUs (AMD EPYC).", "r²SCAN+SOC single point with band energies (10 atoms, 4×4×4 k-mesh, bands at 77 k-points): 13 s on 16 vCPUs (AMD EPYC).", "BoltzTraP2, band interpolation and Boltzmann transport (10 atoms, 15 bands, 77 irreducible k-points): 8 s on 4 vCPUs (Intel Xeon).", "BoltzTraP2, band interpolation and search for valleys (10 atoms, 15 bands, 77 irreducible k-points): 3 s on 4 vCPUs (Intel Xeon).", "Together these used 5.4 vCPU-minutes."]}}